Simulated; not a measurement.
{"formula": "Cs2TcCl5F", "space_group": "I4mm", "property": "refractive index and optical absorption", "method": {"name": "r²SCAN+rVV10 by independent particles, moved to HSE06's gap, without excitons, local fields, phonons or spin–orbit coupling", "program": "dft", "known_error": "We have no test on magnets, and in our tests on 54 other crystals with direct gaps over 1.2 eV, it missed the refractive index measured below the gap by 3% on average."}, "notes": ["In a magnet one shift for all transitions is crude, and those within an ion's own shell, which colour many such crystals, are missing.", "The onsets share the error of HSE06's gap. In our one test on a magnet of a 4d or 5d metal HSE06's gap was about 2 eV wider than the measured one, and in 44 magnetic insulators of 3d metals it missed by 0.7 eV on average.", "The remaining notes are on the crystal's structure and ground state.", "Without a U, the gap in r²SCAN+rVV10 of a compound with moments on an open d shell can be several times too narrow.", "r²SCAN+rVV10 can choose the wrong magnetic order, or give one to a crystal that really has none."], "caution": "Some of these results are doubtful; see the notes after them.", "structure": {"cell": {"a": 7.064, "c": 10.214}, "sites": [["Cs", "4b", 0, 0.5, 0], ["Tc", "2a", 0, 0, 0.2494], ["Cl", "2a", 0, 0, 0.0178], ["Cl", "8c", 0.2369, 0.2369, 0.2514], ["F", "2a", 0, 0, 0.4391]], "relaxed_in": "r²SCAN+rVV10", "starting_structure": "a calculated one from the Alexandria database"}, "values": {"refractive_index_at_long_wavelengths": 1.8, "electronic_permittivity": 3.24, "refractive_index_at_589_nm": 1.84, "refractive_index_at_589_nm_by_polarisation": {"across c": 1.87, "along c": 1.78}, "birefringence_at_long_wavelengths": 0.074, "birefringence_at_589_nm": 0.091, "abbe_number": 23, "onset_of_direct_absorption_at_1_per_μm_eV": 3.61, "onset_above_band_gap_eV": 0.2, "onset_of_direct_absorption_at_10_per_μm_eV": 3.66, "direct_absorption_at_589_nm_per_μm": 0, "efficiency_of_an_ideal_solar_cell_0.5_μm_thick_by_direct_absorption_percent": 0.8}, "ground_state": {"method": "r²SCAN+rVV10", "program": "dft", "energy_above_hull_meV_per_atom": 22, "magnetic_order": "antiferromagnetic"}, "notes_on_the_results": {"notes": ["Every transition is moved up by 1.27 eV, which makes the least direct gap 3.43 eV, as in HSE06. That is also its band gap, to within 0.02 eV.", "The transition across r²SCAN+rVV10's least direct gap is forbidden or nearly so: its Kane energy 2|p|²/m is under 0.01 eV. The first transition at that point whose mean Kane energy is 1 eV or more lies 2.48 eV higher.", "Some polarisation reaches 1 per μm at 3.60 eV, and each has done so by 3.76 eV. But they don't all reach it at once until 4.35 eV. By axis, it is first reached at 3.60 eV across c and 3.75 eV along c.", "Up to 10 eV, the mean ε₂, smoothed by 0.1 eV, has 7 peaks, of which the lowest in energy and the most prominent are 0.47 at 3.7 eV, 2.2 at 4.6 eV, 2.8 at 6.5 eV and 2.7 at 7.2 eV.", "The order of its spins splits polarisations that the given structure makes alike, so the spread of the onsets is unsure, and the birefringence may owe something to that order."]}, "run_times": {"this_property": ["HSE06 single point with band energies (18 atoms, 3×3×3 k-mesh, bands at 7 k-points, spin-polarised): 64 s on 16 vCPUs (Intel Xeon).", "r²SCAN+rVV10 single point with independent-particle optics (18 atoms, 72 k-points, 36-point k-mesh for the optics, 176 bands, k·p interpolation between the k-points, spin-polarised): 58 s on 16 vCPUs (AMD EPYC).", "r²SCAN+rVV10 single point with independent-particle optics (18 atoms, 72 k-points, 1 k-point for the optics, 44 empty bands, spin-polarised): 34 s on 16 vCPUs (AMD EPYC).", "Together these used 42 vCPU-minutes."]}}